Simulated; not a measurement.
{"formula": "CrF3", "space_group": "Pm-3m", "property": "magnetic ground state among collinear orders", "method": {"name": "r²SCAN+U (U = 1 eV on Cr)", "program": "dft", "known_error": "On oxides and halides with a U in our tests, it told rightly whether a magnet has a net moment or is an antiferromagnet in 158 of 184, missed measured ordered moments by 0.3 μB on average, and gave an order to 10 of 11 that really have none. Its competing phases and elements may have used any of our builds. Put on one zero, their energies agreed within 0.13 meV per atom in nine of ten, but about one magnetic run in fifty ended in another state."}, "notes": ["The moments are spins alone, and a site's is that within a sphere whose radius is about 0.4 of its atom's shortest bond.", "In our tests on five chlorides and bromides, the gap in r²SCAN with a U was up to 1.5 eV too narrow. We have tested no fluoride, whose gap may be several eV too narrow."], "caution": "Some of these results are doubtful; see the notes after them.", "values": {"magnetic_order": "antiferromagnetic", "kind_of_order_is_decided_in_this_method": true, "net_moment_μB_per_formula_unit": 0.0, "site_moments_μB": {"Cr": [2.39, -2.39]}, "list_of_orders": [{"order": "the ground state's order (spins opposed in all of the Cr–Cr pairs at 3.81 Å)", "energy_meV_per_magnetic_atom": -60}, {"order": "spins opposed in 2/3 of the Cr–Cr pairs at 3.81 Å", "energy_meV_per_magnetic_atom": -41}, {"order": "spins opposed in 1/3 of the Cr–Cr pairs at 3.81 Å", "energy_meV_per_magnetic_atom": -21}, {"order": "parallel spins", "energy_meV_per_magnetic_atom": 0}]}, "structure": {"cell": {"a": 3.811}, "sites": [["Cr", "1a", 0, 0, 0], ["F", "3d", 0.5, 0, 0]], "relaxed_in": "r²SCAN+U (U = 1 eV on Cr)", "starting_structure": "a calculated one from the Alexandria database"}, "ground_state": {"method": "r²SCAN+U", "program": "dft", "energy_above_hull_meV_per_atom": 34}, "notes_on_the_results": {"notes": ["By their coarse meshes of k-points, the list's energies can be several meV off.", "The crystal lies 34 meV per atom above another structure of this formula, a measured one (COD 2102652) in space group R-3c.", "Spins are opposed in all of the Cr–Cr pairs at 3.81 Å and in none at 5.39 Å. The spins form alternating (111) layers, 2.2 Å apart. The pairs that F bridges at over 140° are Cr–F–Cr at 3.81 Å (180°), all opposed.", "This is the lowest state found from five collinear starts. The list's distances and energies, per Cr, are from rougher runs with fewer k-points, on the structure relaxed from parallel spins. With the full k-points, and relaxed only where that promised a gain, this state lies 60 meV per Cr below parallel spins. Relaxing this order promised next to no gain, so its structure is the one to which the parallel start relaxed. The list leaves out the state without moments, which lies at +3125."]}}